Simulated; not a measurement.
{"formula": "Y6PtTe3Se2", "space_group": "C2/m", "property": "Bader charges", "method": {"name": "r²SCAN+rVV10, with Bader's analysis of the density", "program": "our DFT code", "known_error": "In our tests on over 100 crystals, our DFT code's and VASP's mean charges of an element differed by 0.01 e in the median, and by about 0.3 e at most, in perchlorates, where our DFT code's match a calculation with all the electrons."}, "notes": ["A Bader charge is not an oxidation state: in a salt it's usually smaller, and in an alloy it also counts how the atoms share the space.", "Our own script averages the atoms' charges, and gives any maximum of the density on a bond between two like atoms of a non-metal or metalloid to those atoms.", "The values leave out spin–orbit coupling."], "caution": "Some of these results are doubtful; see the notes after them.", "values": {"mean_charges_e": null}, "structure": {"cell": {"a": 18.57, "b": 4.129, "c": 8.633, "beta": 104.42}, "sites": [["Y", "4i", 0.1547, 0, 0.0919], ["Y", "4i", 0.1712, 0, 0.5683], ["Y", "4i", 0.4981, 0, 0.781], ["Pt", "2a", 0, 0, 0], ["Te", "2c", 0, 0, 0.5], ["Te", "4i", 0.3275, 0, 0.1686], ["Se", "4i", 0.3318, 0, 0.6635]], "relaxed_in": "r²SCAN+rVV10", "starting_structure": "a calculated one from the Alexandria database"}, "ground_state": {"method": "r²SCAN+rVV10", "program": "our DFT code", "energy_above_hull_meV_per_atom": 27, "magnetic_order": "ferromagnetic", "kind_of_order_is_decided_in_this_method": false}, "notes_on_the_results": {"notes": ["A run for this analysis departs from the ground state's: a moment differs by 0.45 μB. So one of the two isn't converged, or they are in different states. For that reason its figures, which follow, don't count as the crystal's values.", "Bader charges, in e, as each element's mean: Y +1.72, Pt −2.66, Te −1.46 and Se −1.63.", "The atoms' regions have mean volumes, in Å³, of: Y 16.4, Pt 37.2, Te 40.1 and Se 32.4.", "The remaining notes are on the crystal's structure and ground state.", "DFT often gives a metal weak moments that the real one lacks, so this one's may not be real."]}, "run_times": {"this_property": ["Our DFT code, r²SCAN+rVV10 single point with Bader charges, 2 runs (12 atoms, 288 k-points, spin-polarised): 62 s to 1.7 min each on 16 vCPUs (AMD EPYC)."]}}